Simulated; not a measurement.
{"material": "amorphous La₀.₈Mg₀.₂O₁.₄ on Ga₂AsSb", "family": "amorphous insulators on silicon, germanium and other cubic channels", "design": {"channel": "Ga2AsSb", "host": "La", "guest": "Mg", "share": 0.2, "nitrogen": 0}, "what": "one periodic stack of amorphous La₀.₈Mg₀.₂O₁.₄ and Ga₂AsSb(001), with two interfaces", "formula": "Ga48La44Mg11As20O89Sb20", "method": "A stack is periodic, with two abrupt interfaces on Ga₂AsSb(001), and has no native oxide, interlayer, hydrogen or fixed charge. Both of the channel's faces end in Ga. The insulator has just enough extra anions to take the electrons of the faces' cut bonds. The channel is an unstrained, ordered cell of eight atoms, and not a random alloy. The insulator was melted and quenched between the faces by the learned potential PET-MAD, with every mass set to 25 u, under restraints that keep the channel whole, its back bonds free of anions, the anions apart and the film unpolarised. Then r²SCAN relaxed it for up to about eight steps at one k-point, with the channel's inner planes held, and lined up the two sides by the potentials at their atoms. The insulator's edges are medians over 6 cells of the glass alone, which PET-MAD quenched and r²SCAN relaxed. They are from PBE0 with 1/ε∞ of exact exchange, in one snapshot of PET-MAD's zero-point and 300 K vibrations. The channel's edges are HSE06's at r²SCAN's lattice, with the valence edge raised as spin–orbit coupling raises r²SCAN's. The code is our DFT code, but for the channel's lattice and spin–orbit shift and the glass's ε∞, which are VASP's.", "check_against_measurements": {"summary": "This method failed its check, against internal photoemission from one group on 12 channels and photoemission from seven groups on silicon. Between channels, a change in the insulator's conduction edge over the channel's valence edge was 0.68 eV off (root mean square), where 0.5 was allowed and predicting no change gives 0.70. A change of insulator was 0.69 eV off for electrons, against 0.64, and 0.87 for holes, against 0.92. Without silica, both were about twice as far off as predicting no change. Against internal photoemission, the conduction edges of insulators other than silica lay 0.5 eV too low on silicon, on average, and 0.5 eV too high on germanium. Barriers for holes were 0.7 eV too high on average, and Al₂O₃'s and HfO₂'s on silicon 0.9 to 2.3 eV too high. Nine of the alloy channels weren't compared, SiGe among them. The channel's gap, which the barrier for electrons subtracts, is unchecked, as are the density, the permittivity and the bonds.", "properties": {}}, "caveats": ["The potential feels no long-range field, and it sets where the ions near the interface end up, and so the interface's dipole. Melting eight pairs again in r²SCAN moved their mean barriers by up to 0.7 eV, and the standard errors leave that out.", "A stack has a gap if r²SCAN gives it over 0.3 eV at its one k-point. The others are averaged in, and the mean is unsound if they are the majority.", "By our own rule, a cell is partly crystallised if its cations' strongest Bragg peak is over half a perfect crystal's. Glassy ones have 0.15 to 0.4 of it, and some lie between.", "The hybrid's gaps of these glasses can miss those of real films by about 2 eV either way. Silica's is 9.9 eV against a measured 8.9 (Afanas'ev and Stesmans, 2000)."], "this_stack": {"electron_barrier_ev": 2.344, "hole_barrier_ev": 2.444, "r2scan_gap_at_one_k_point_ev": 1.283}, "mean_of_all_stacks": {"electron_barrier_ev": 2.457, "hole_barrier_ev": 2.331, "percent_with_a_gap": 80.0}, "partly_crystallised": false, "strongest_bragg_peak_of_the_cations": 0.26, "mean_atom_of_the_channel_faces": {"bonds_to_insulator_anions": 2.0, "bonds_to_insulator_cations": 0.125, "bonds_along_the_face": 0.0, "share_with_under_four_bonds": 0.0}, "largest_force_left_ev_angstrom": 0.172, "quench_ps": 13.8, "structure_from_learned_potential": {"lattice_angstrom": [[11.814, 0.0, 0.0], [0.0, 11.814, 0.0], [0.0, 0.0, 33.779]], "sites_fractional": [["Ga", 0.9824, 0.9689, 0.4385], ["Ga", 0.2799, 0.2929, 0.4409], ["Ga", 0.0355, 0.5007, 0.4367], ["Ga", 0.2097, 0.7299, 0.4394], ["Ga", 0.5281, 0.0195, 0.434], ["Ga", 0.7251, 0.2436, 0.4347], ["Ga", 0.4901, 0.4791, 0.4355], ["Ga", 0.7722, 0.7809, 0.4412], ["As", 0.1426, 0.3797, 0.3919], ["Sb", 0.3706, 0.1293, 0.3951], ["As", 0.1176, 0.869, 0.3928], ["Sb", 0.3769, 0.6354, 0.3977], ["As", 0.6186, 0.3724, 0.3906], ["Sb", 0.8804, 0.1281, 0.3963], ["As", 0.6386, 0.8821, 0.3937], ["Sb", 0.8727, 0.6188, 0.3981], ["Ga", 0.0147, 0.2521, 0.351], ["Ga", 0.2376, 0.9985, 0.3502], ["Ga", 0.003, 0.7438, 0.35], ["Ga", 0.2503, 0.5105, 0.3495], ["Ga", 0.5069, 0.246, 0.3484], ["Ga", 0.7477, 0.0078, 0.3496], ["Ga", 0.5145, 0.7547, 0.3515], ["Ga", 0.74, 0.5006, 0.3501], ["As", 0.125, 0.125, 0.306], ["Sb", 0.375, 0.375, 0.306], ["As", 0.125, 0.625, 0.306], ["Sb", 0.375, 0.875, 0.306], ["As", 0.625, 0.125, 0.306], ["Sb", 0.875, 0.375, 0.306], ["As", 0.625, 0.625, 0.306], ["Sb", 0.875, 0.875, 0.306], ["Ga", 0.0087, 0.0, 0.2623], ["Ga", 0.2413, 0.25, 0.2623], ["Ga", 0.0087, 0.5, 0.2623], ["Ga", 0.2413, 0.75, 0.2623], ["Ga", 0.5087, 0.0, 0.2623], ["Ga", 0.7413, 0.25, 0.2623], ["Ga", 0.5087, 0.5, 0.2623], ["Ga", 0.7413, 0.75, 0.2623], ["As", 0.125, 0.375, 0.2186], ["Sb", 0.375, 0.125, 0.2186], ["As", 0.125, 0.875, 0.2186], ["Sb", 0.375, 0.625, 0.2186], ["As", 0.625, 0.375, 0.2186], ["Sb", 0.875, 0.125, 0.2186], ["As", 0.625, 0.875, 0.2186], ["Sb", 0.875, 0.625, 0.2186], ["Ga", 0.0087, 0.25, 0.1749], ["Ga", 0.2413, 0.0, 0.1749], ["Ga", 0.0087, 0.75, 0.1749], ["Ga", 0.2413, 0.5, 0.1749], ["Ga", 0.5087, 0.25, 0.1749], ["Ga", 0.7413, 0.0, 0.1749], ["Ga", 0.5087, 0.75, 0.1749], ["Ga", 0.7413, 0.5, 0.1749], ["As", 0.125, 0.125, 0.1311], ["Sb", 0.375, 0.375, 0.1311], ["As", 0.125, 0.625, 0.1311], ["Sb", 0.375, 0.875, 0.1311], ["As", 0.625, 0.125, 0.1311], ["Sb", 0.875, 0.375, 0.1311], ["As", 0.625, 0.625, 0.1311], ["Sb", 0.875, 0.875, 0.1311], ["Ga", 0.007, 0.0015, 0.0868], ["Ga", 0.2467, 0.2451, 0.0875], ["Ga", 0.013, 0.4948, 0.0871], ["Ga", 0.2441, 0.7489, 0.0857], ["Ga", 0.5124, 0.9971, 0.0878], ["Ga", 0.7433, 0.252, 0.0858], ["Ga", 0.5075, 0.5055, 0.087], ["Ga", 0.7477, 0.7423, 0.0873], ["As", 0.1338, 0.3711, 0.0439], ["Sb", 0.3839, 0.122, 0.0428], ["As", 0.1247, 0.8763, 0.0414], ["Sb", 0.3867, 0.6346, 0.039], ["As", 0.6333, 0.3938, 0.042], ["Sb", 0.8806, 0.1294, 0.0402], ["As", 0.6364, 0.8753, 0.0454], ["Sb", 0.8812, 0.6178, 0.041], ["Ga", 0.0473, 0.2252, 0.9985], ["Ga", 0.2311, 0.013, 0.0], ["Ga", 0.9857, 0.7744, 0.9986], ["Ga", 0.266, 0.4827, 0.0014], ["Ga", 0.4952, 0.2848, 0.0057], ["Ga", 0.7666, 0.9773, 0.9998], ["Ga", 0.5504, 0.7454, 0.9972], ["Ga", 0.7321, 0.5277, 0.9894], ["O", 0.8658, 0.8683, 0.9826], ["La", 0.7918, 0.4956, 0.4922], ["La", 0.1272, 0.9103, 0.7185], ["La", 0.755, 0.8852, 0.5763], ["O", 0.5854, 0.2269, 0.5509], ["O", 0.1275, 0.6086, 0.4626], ["O", 0.8556, 0.7295, 0.7999], ["La", 0.7427, 0.4073, 0.6894], ["La", 0.1759, 0.7166, 0.6302], ["O", 0.5343, 0.5797, 0.7626], ["O", 0.0681, 0.8809, 0.8022], ["O", 0.8763, 0.2695, 0.6961], ["O", 0.2135, 0.2288, 0.485], ["O", 0.0359, 0.5972, 0.8379], ["La", 0.0092, 0.4935, 0.9408], ["La", 0.085, 0.5223, 0.6955], ["La", 0.0241, 0.2339, 0.506], ["O", 0.3001, 0.6337, 0.7933], ["O", 0.5495, 0.238, 0.9567], ["La", 0.3719, 0.6588, 0.7313], ["Mg", 0.5272, 0.9669, 0.8279], ["O", 0.7283, 0.7976, 0.6379], ["La", 0.208, 0.0418, 0.9018], ["O", 0.2801, 0.8315, 0.7469], ["O", 0.9507, 0.8682, 0.5709], ["O", 0.9999, 0.4029, 0.8853], ["O", 0.2836, 0.0195, 0.8366], ["O", 0.5258, 0.3769, 0.8241], ["La", 0.7018, 0.9649, 0.6784], ["La", 0.5348, 0.7352, 0.6337], ["O", 0.6939, 0.0345, 0.9553], ["La", 0.7063, 0.2147, 0.6077], ["Mg", 0.6733, 0.1563, 0.5074], ["La", 0.011, 0.0131, 0.6174], ["O", 0.1269, 0.1957, 0.8717], ["La", 0.9869, 0.7639, 0.8583], ["La", 0.4943, 0.0369, 0.9423], ["O", 0.6485, 0.3316, 0.7415], ["O", 0.1665, 0.834, 0.8874], ["O", 0.5576, 0.9788, 0.6202], ["O", 0.0857, 0.4559, 0.7564], ["O", 0.672, 0.0085, 0.5318], ["O", 0.78, 0.081, 0.7454], ["O", 0.2761, 0.5781, 0.6703], ["La", 0.0861, 0.0981, 0.8125], ["O", 0.0515, 0.0856, 0.7438], ["O", 0.7268, 0.253, 0.8769], ["La", 0.9171, 0.5463, 0.7841], ["O", 0.9737, 0.4102, 0.4746], ["O", 0.9, 0.853, 0.4621], ["O", 0.0557, 0.1532, 0.568], ["La", 0.7722, 0.0041, 0.8806], ["Mg", 0.9153, 0.1152, 0.7123], ["La", 0.405, 0.4351, 0.6453], ["La", 0.387, 0.3552, 0.9211], ["O", 0.7634, 0.4414, 0.8062], ["O", 0.3794, 0.1539, 0.902], ["La", 0.9593, 0.495, 0.5876], ["O", 0.3016, 0.3923, 0.8585], ["O", 0.3731, 0.3734, 0.9891], ["La", 0.3591, 0.9776, 0.6504], ["O", 0.5477, 0.0253, 0.7168], ["Mg", 0.6108, 0.4426, 0.7811], ["O", 0.3823, 0.3928, 0.465], ["La", 0.7955, 0.2341, 0.8031], ["O", 0.9229, 0.9523, 0.6872], ["O", 0.9873, 0.6331, 0.6315], ["O", 0.6647, 0.5132, 0.5456], ["O", 0.9163, 0.6057, 0.5301], ["O", 0.2147, 0.5321, 0.9523], ["O", 0.7921, 0.8054, 0.8934], ["La", 0.4197, 0.5458, 0.8367], ["O", 0.69, 0.9291, 0.81], ["O", 0.1433, 0.1216, 0.9745], ["O", 0.5272, 0.1125, 0.7962], ["O", 0.8405, 0.3501, 0.6178], ["O", 0.592, 0.5155, 0.4737], ["O", 0.6217, 0.1341, 0.453], ["La", 0.8781, 0.7343, 0.6814], ["O", 0.3026, 0.0528, 0.7122], ["O", 0.7657, 0.2841, 0.4871], ["O", 0.2973, 0.9467, 0.9554], ["O", 0.5094, 0.4908, 0.9031], ["La", 0.2821, 0.745, 0.9327], ["O", 0.4747, 0.8547, 0.789], ["O", 0.1724, 0.6653, 0.5583], ["O", 0.5565, 0.7916, 0.5507], ["La", 0.3492, 0.7786, 0.5414], ["O", 0.8045, 0.0481, 0.617], ["Mg", 0.9688, 0.2869, 0.6502], ["O", 0.5618, 0.9513, 0.8843], ["La", 0.1935, 0.2607, 0.5988], ["O", 0.457, 0.8147, 0.6903], ["La", 0.232, 0.502, 0.5233], ["La", 0.2537, 0.0172, 0.4818], ["La", 0.6458, 0.7359, 0.7844], ["La", 0.5053, 0.2168, 0.7197], ["O", 0.3548, 0.7908, 0.6098], ["La", 0.02, 0.763, 0.519], ["La", 0.5817, 0.7466, 0.8967], ["O", 0.6141, 0.6304, 0.8438], ["Mg", 0.9986, 0.2432, 0.9023], ["La", 0.7669, 0.2354, 0.9465], ["O", 0.4159, 0.5955, 0.5243], ["O", 0.352, 0.1372, 0.6102], ["Mg", 0.8201, 0.7516, 0.9459], ["O", 0.6744, 0.6694, 0.9689], ["O", 0.0822, 0.1672, 0.6558], ["O", 0.889, 0.0524, 0.8267], ["O", 0.9732, 0.2751, 0.805], ["La", 0.1894, 0.2211, 0.7208], ["O", 0.7828, 0.4567, 0.9443], ["O", 0.3855, 0.723, 0.8773], ["La", 0.3852, 0.2112, 0.8303], ["O", 0.6892, 0.7487, 0.4858], ["Mg", 0.6374, 0.0254, 0.766], ["O", 0.217, 0.8151, 0.4853], ["O", 0.1674, 0.9083, 0.6476], ["O", 0.0727, 0.7249, 0.6999], ["O", 0.8722, 0.5532, 0.7121], ["O", 0.3456, 0.4033, 0.5756], ["O", 0.0567, 0.0373, 0.4798], ["La", 0.5091, 0.4073, 0.5313], ["La", 0.6795, 0.4449, 0.8733], ["O", 0.3505, 0.3181, 0.6961], ["O", 0.5459, 0.5518, 0.6558], ["Mg", 0.4181, 0.9259, 0.7377], ["Mg", 0.584, 0.6462, 0.5176], ["O", 0.2322, 0.2361, 0.7873], ["O", 0.0978, 0.3855, 0.5506], ["O", 0.4689, 0.9567, 0.48], ["O", 0.3071, 0.9785, 0.5425], ["Mg", 0.6008, 0.8818, 0.5029], ["La", 0.1212, 0.3958, 0.8292], ["La", 0.8747, 0.9167, 0.7754], ["O", 0.5993, 0.2774, 0.6593], ["La", 0.2707, 0.8204, 0.8187], ["O", 0.7417, 0.8262, 0.7274], ["O", 0.4799, 0.8042, 0.9534], ["O", 0.8918, 0.1223, 0.9145], ["La", 0.4752, 0.0579, 0.5644], ["O", 0.9831, 0.7005, 0.9481], ["O", 0.9794, 0.3026, 0.9581], ["O", 0.0829, 0.4008, 0.6384]]}, "structure_after_r2scan": {"lattice_angstrom": [[11.814, 0.0, 0.0], [0.0, 11.814, 0.0], [0.0, 0.0, 33.779]], "sites_fractional": [["Ga", 0.9745, 0.9594, 0.4381], ["Ga", 0.2701, 0.2835, 0.441], ["Ga", 0.0234, 0.4949, 0.4351], ["Ga", 0.2012, 0.7222, 0.4397], ["Ga", 0.5192, 0.0149, 0.4326], ["Ga", 0.7238, 0.2328, 0.4356], ["Ga", 0.4802, 0.4689, 0.4359], ["Ga", 0.7621, 0.7742, 0.4412], ["As", 0.1384, 0.3773, 0.3917], ["Sb", 0.3661, 0.1278, 0.3938], ["As", 0.1137, 0.8635, 0.3927], ["Sb", 0.3732, 0.6316, 0.3989], ["As", 0.6168, 0.367, 0.3919], ["Sb", 0.8783, 0.1224, 0.3957], ["As", 0.634, 0.8794, 0.3933], ["Sb", 0.8667, 0.6175, 0.3974], ["Ga", 0.0131, 0.25, 0.3509], ["Ga", 0.2343, 0.9951, 0.3503], ["Ga", 0.9997, 0.7404, 0.3496], ["Ga", 0.2484, 0.5085, 0.3498], ["Ga", 0.5057, 0.2441, 0.3483], ["Ga", 0.7441, 0.0044, 0.3493], ["Ga", 0.5111, 0.7515, 0.3518], ["Ga", 0.7362, 0.4969, 0.3503], ["As", 0.125, 0.125, 0.306], ["Sb", 0.375, 0.375, 0.306], ["As", 0.125, 0.625, 0.306], ["Sb", 0.375, 0.875, 0.306], ["As", 0.625, 0.125, 0.306], ["Sb", 0.875, 0.375, 0.306], ["As", 0.625, 0.625, 0.306], ["Sb", 0.875, 0.875, 0.306], ["Ga", 0.0087, 0.0, 0.2623], ["Ga", 0.2413, 0.25, 0.2623], ["Ga", 0.0087, 0.5, 0.2623], ["Ga", 0.2413, 0.75, 0.2623], ["Ga", 0.5087, 0.0, 0.2623], ["Ga", 0.7413, 0.25, 0.2623], ["Ga", 0.5087, 0.5, 0.2623], ["Ga", 0.7413, 0.75, 0.2623], ["As", 0.125, 0.375, 0.2186], ["Sb", 0.375, 0.125, 0.2186], ["As", 0.125, 0.875, 0.2186], ["Sb", 0.375, 0.625, 0.2186], ["As", 0.625, 0.375, 0.2186], ["Sb", 0.875, 0.125, 0.2186], ["As", 0.625, 0.875, 0.2186], ["Sb", 0.875, 0.625, 0.2186], ["Ga", 0.0087, 0.25, 0.1749], ["Ga", 0.2413, 0.0, 0.1749], ["Ga", 0.0087, 0.75, 0.1749], ["Ga", 0.2413, 0.5, 0.1749], ["Ga", 0.5087, 0.25, 0.1749], ["Ga", 0.7413, 0.0, 0.1749], ["Ga", 0.5087, 0.75, 0.1749], ["Ga", 0.7413, 0.5, 0.1749], ["As", 0.125, 0.125, 0.1311], ["Sb", 0.375, 0.375, 0.1311], ["As", 0.125, 0.625, 0.1311], ["Sb", 0.375, 0.875, 0.1311], ["As", 0.625, 0.125, 0.1311], ["Sb", 0.875, 0.375, 0.1311], ["As", 0.625, 0.625, 0.1311], ["Sb", 0.875, 0.875, 0.1311], ["Ga", 0.0049, 0.0031, 0.0867], ["Ga", 0.2436, 0.2477, 0.0878], ["Ga", 0.0098, 0.4971, 0.0871], ["Ga", 0.2412, 0.7522, 0.0855], ["Ga", 0.5093, 0.9994, 0.0878], ["Ga", 0.7408, 0.2551, 0.0856], ["Ga", 0.5056, 0.5074, 0.087], ["Ga", 0.7449, 0.7444, 0.0872], ["As", 0.1279, 0.3727, 0.0455], ["Sb", 0.379, 0.1247, 0.0434], ["As", 0.1199, 0.8782, 0.0415], ["Sb", 0.3814, 0.6353, 0.0399], ["As", 0.6302, 0.396, 0.0422], ["Sb", 0.8775, 0.1324, 0.0411], ["As", 0.6308, 0.8766, 0.0463], ["Sb", 0.8762, 0.618, 0.0413], ["Ga", 0.0389, 0.2344, 0.9986], ["Ga", 0.2227, 0.0195, 0.0006], ["Ga", 0.977, 0.7768, 0.999], ["Ga", 0.2549, 0.4862, 0.0026], ["Ga", 0.4868, 0.291, 0.0063], ["Ga", 0.759, 0.983, 0.0012], ["Ga", 0.5414, 0.748, 0.998], ["Ga", 0.7265, 0.5308, 0.989], ["O", 0.8573, 0.8721, 0.9858], ["La", 0.7784, 0.4824, 0.4923], ["La", 0.1027, 0.9031, 0.7193], ["La", 0.738, 0.8625, 0.5754], ["O", 0.5721, 0.2152, 0.5493], ["O", 0.1165, 0.6016, 0.4613], ["O", 0.8356, 0.7389, 0.8032], ["La", 0.745, 0.3887, 0.6901], ["La", 0.1441, 0.7091, 0.6312], ["O", 0.5056, 0.58, 0.7667], ["O", 0.0494, 0.889, 0.8064], ["O", 0.9039, 0.2825, 0.7006], ["O", 0.2003, 0.219, 0.484], ["O", 0.9973, 0.6026, 0.8528], ["La", 0.9959, 0.5026, 0.931], ["La", 0.0471, 0.515, 0.6996], ["La", 0.0038, 0.2208, 0.5034], ["O", 0.2712, 0.6297, 0.7983], ["O", 0.5415, 0.2442, 0.9581], ["La", 0.3394, 0.6518, 0.7351], ["Mg", 0.4786, 0.9756, 0.8296], ["O", 0.7057, 0.7873, 0.6378], ["La", 0.2076, 0.0404, 0.9005], ["O", 0.2536, 0.8255, 0.7498], ["O", 0.9377, 0.8466, 0.5726], ["O", 0.9847, 0.3871, 0.8816], ["O", 0.3056, 0.0102, 0.8392], ["O", 0.5096, 0.3763, 0.8251], ["La", 0.6796, 0.9701, 0.6762], ["La", 0.5097, 0.723, 0.6373], ["O", 0.6816, 0.0389, 0.9581], ["La", 0.7101, 0.2088, 0.6024], ["Mg", 0.6611, 0.1413, 0.5067], ["La", 0.9874, 0.0024, 0.6173], ["O", 0.1168, 0.1862, 0.8717], ["La", 0.9649, 0.7796, 0.8635], ["La", 0.4842, 0.0459, 0.943], ["O", 0.6351, 0.3337, 0.7411], ["O", 0.1529, 0.84, 0.8897], ["O", 0.5297, 0.953, 0.6214], ["O", 0.0582, 0.4862, 0.764], ["O", 0.659, 0.993, 0.5312], ["O", 0.7553, 0.0888, 0.745], ["O", 0.2359, 0.5789, 0.6761], ["La", 0.0626, 0.1028, 0.8117], ["O", 0.0326, 0.0798, 0.7432], ["O", 0.7049, 0.2448, 0.8791], ["La", 0.891, 0.5568, 0.792], ["O", 0.9616, 0.4017, 0.4719], ["O", 0.8895, 0.8462, 0.4619], ["O", 0.0286, 0.14, 0.5659], ["La", 0.7471, 0.0177, 0.8795], ["Mg", 0.8964, 0.1181, 0.7138], ["La", 0.3419, 0.4375, 0.6446], ["La", 0.3623, 0.3593, 0.9224], ["O", 0.7413, 0.4404, 0.809], ["O", 0.3688, 0.1647, 0.903], ["La", 0.9539, 0.4888, 0.5863], ["O", 0.283, 0.3957, 0.8586], ["O", 0.3622, 0.3765, 0.9915], ["La", 0.3345, 0.9646, 0.6498], ["O", 0.5251, 0.0155, 0.7167], ["Mg", 0.5913, 0.4432, 0.7808], ["O", 0.3724, 0.3827, 0.465], ["La", 0.7771, 0.2374, 0.8025], ["O", 0.8967, 0.9581, 0.6861], ["O", 0.9606, 0.612, 0.6358], ["O", 0.6535, 0.4999, 0.546], ["O", 0.8985, 0.5968, 0.5291], ["O", 0.2014, 0.5336, 0.9535], ["O", 0.774, 0.8193, 0.8965], ["La", 0.4046, 0.5496, 0.8383], ["O", 0.671, 0.9299, 0.8109], ["O", 0.1359, 0.1295, 0.976], ["O", 0.5065, 0.1175, 0.7938], ["O", 0.842, 0.3431, 0.6199], ["O", 0.5806, 0.504, 0.4745], ["O", 0.6157, 0.1267, 0.4517], ["La", 0.8468, 0.7288, 0.6841], ["O", 0.2791, 0.0386, 0.7117], ["O", 0.7676, 0.2635, 0.4889], ["O", 0.2888, 0.9513, 0.9571], ["O", 0.4885, 0.4889, 0.9043], ["La", 0.2714, 0.7471, 0.9337], ["O", 0.4548, 0.8539, 0.7893], ["O", 0.1472, 0.6439, 0.559], ["O", 0.5375, 0.7803, 0.5484], ["La", 0.3318, 0.7622, 0.543], ["O", 0.7828, 0.0329, 0.6123], ["Mg", 0.9754, 0.2829, 0.6496], ["O", 0.5423, 0.9596, 0.8848], ["La", 0.1801, 0.2388, 0.5936], ["O", 0.427, 0.8016, 0.6926], ["La", 0.2143, 0.4853, 0.5205], ["La", 0.2448, 0.0073, 0.4817], ["La", 0.6207, 0.7405, 0.7852], ["La", 0.5002, 0.2091, 0.7178], ["O", 0.3291, 0.772, 0.611], ["La", 0.0068, 0.7517, 0.5181], ["La", 0.5701, 0.7575, 0.8962], ["O", 0.5997, 0.6336, 0.8461], ["Mg", 0.9922, 0.2365, 0.9041], ["La", 0.7577, 0.2407, 0.947], ["O", 0.4, 0.5825, 0.5244], ["O", 0.3392, 0.1249, 0.61], ["Mg", 0.8054, 0.761, 0.948], ["O", 0.666, 0.6731, 0.9712], ["O", 0.0767, 0.1542, 0.6516], ["O", 0.8676, 0.0598, 0.8267], ["O", 0.9566, 0.2734, 0.8026], ["La", 0.1778, 0.2063, 0.7177], ["O", 0.7715, 0.4625, 0.9429], ["O", 0.3706, 0.727, 0.8784], ["La", 0.3707, 0.2202, 0.8292], ["O", 0.6757, 0.739, 0.4846], ["Mg", 0.6137, 0.0196, 0.7667], ["O", 0.2051, 0.8044, 0.4862], ["O", 0.1411, 0.897, 0.648], ["O", 0.0374, 0.7217, 0.7023], ["O", 0.8413, 0.5501, 0.7167], ["O", 0.3222, 0.3871, 0.5721], ["O", 0.0473, 0.0268, 0.4794], ["La", 0.4936, 0.3966, 0.5329], ["La", 0.6569, 0.4405, 0.8747], ["O", 0.3406, 0.3047, 0.6945], ["O", 0.4989, 0.5341, 0.6513], ["Mg", 0.3945, 0.9179, 0.7377], ["Mg", 0.5694, 0.6341, 0.517], ["O", 0.2127, 0.2382, 0.7858], ["O", 0.0788, 0.3707, 0.548], ["O", 0.4571, 0.9513, 0.4776], ["O", 0.2983, 0.9665, 0.5423], ["Mg", 0.584, 0.8706, 0.501], ["La", 0.1061, 0.3964, 0.8264], ["La", 0.8513, 0.9198, 0.7766], ["O", 0.6346, 0.2187, 0.6629], ["La", 0.2485, 0.8179, 0.8207], ["O", 0.718, 0.8279, 0.7283], ["O", 0.4693, 0.8057, 0.9549], ["O", 0.878, 0.1236, 0.9165], ["La", 0.4668, 0.043, 0.5657], ["O", 0.9681, 0.7071, 0.9481], ["O", 0.9748, 0.3129, 0.9581], ["O", 0.0961, 0.3916, 0.6385]]}, "definitions": "The barrier for holes is the channel's valence edge less the insulator's, and that for electrons is the insulator's conduction edge less the channel's. By our own rule, the glass's valence edge passes over one filled level for every 20 anions, which in oxides usually puts it 0.2 to 0.7 eV under the highest, and with nitrogen can put it further. Its conduction edge passes over up to as many empty levels that are spread over fewer than ten atoms.", "run_times": ["r²SCAN and HSE06 on the channel's crystal in our DFT code (8 atoms): 91 s on 16 vCPUs (AMD EPYC).", "melt, quench and vibrations of the glass with PET-MAD, 6 runs (96 atoms): 672 to 782 s each on 4 vCPUs (Intel Xeon).", "r²SCAN relaxation of the glass in our DFT code, 6 runs (96 atoms): 94 to 1,003 s each on 16 vCPUs (AMD EPYC).", "levels of the glass in our DFT code, once with HSE06 and twice with dielectric-dependent PBE0, 6 runs (96 atoms): 298 to 543 s each on 16 vCPUs (AMD EPYC, Intel Xeon).", "melt and quench of the insulator on the channel with PET-MAD, 10 runs (232 atoms): 856 to 1,447 s each on 16 vCPUs (AMD EPYC, Intel Xeon).", "r²SCAN relaxation of the stack in our DFT code, 10 runs (232 atoms): 321 to 669 s each on 16 vCPUs (Intel Xeon)."]}